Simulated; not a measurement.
{"formula": "CaBi2TiO6", "space_group": "R3", "property": "refractive index and optical absorption", "method": {"name": "r²SCAN by independent particles, moved to HSE06's gap, without excitons, local fields, phonons or spin–orbit coupling", "program": "dft", "known_error": "In our tests on 54 crystals with direct gaps over 1.2 eV, it missed the refractive index measured below the gap by 3% on average, while Abbe numbers were about a quarter too high, and absorption near the edge was often only half the measured."}, "notes": ["The onsets share the error of HSE06's gap. In our tests on 35 oxides of early transition metals to which it gave over 4 eV, HSE06's gap was always wider than the measured one, mostly an edge of absorption, by 1.0 eV on average.", "Coordinates of k are in the reciprocal axes of the conventional cell.", "The remaining notes are on the crystal's structure and ground state.", "With spin–orbit coupling a gap in r²SCAN is usually too narrow, so it needn't be nearer the real one than the gap without."], "caution": "Some of these results are doubtful; see the notes after them.", "structure": {"cell": {"a": 5.793, "c": 14.543}, "sites": [["Ca", "3a", 0, 0, 0], ["Bi", "3a", 0, 0, 0.2214], ["Bi", "3a", 0, 0, 0.7144], ["Ti", "3a", 0, 0, 0.5031], ["O", "9b", 0.031, 0.7545, 0.6047], ["O", "9b", 0.0951, 0.3396, 0.1125]], "relaxed_in": "r²SCAN", "starting_structure": "a calculated one from the Alexandria database"}, "values": {"refractive_index_at_long_wavelengths": 2.32, "electronic_permittivity": 5.4, "refractive_index_at_589_nm": 2.43, "refractive_index_at_589_nm_by_polarisation": {"across c": 2.47, "along c": 2.34}, "birefringence_at_long_wavelengths": 0.106, "birefringence_at_589_nm": 0.132, "abbe_number": 18, "onset_of_direct_absorption_at_1_per_μm_eV": 4.16, "onset_above_band_gap_eV": 0.06, "onset_of_direct_absorption_at_10_per_μm_eV": 4.17, "direct_absorption_at_589_nm_per_μm": 0, "efficiency_of_an_ideal_solar_cell_0.5_μm_thick_by_direct_absorption_percent": 0.0}, "ground_state": {"method": "r²SCAN", "program": "dft", "energy_above_hull_meV_per_atom": 64, "magnetic_order": "none"}, "notes_on_the_results": {"notes": ["Every transition is moved up by 0.73 eV, which makes the least direct gap 4.16 eV, as in HSE06. The band gap in HSE06 is 4.09 eV, and without phonons nothing is absorbed between the two.", "The transition across r²SCAN's least direct gap, at a point near k = (0.06, 0.4, 1.22), is allowed: its Kane energy 2|p|²/m is 1.08 eV, as a mean over polarisations (1.3 across c and 0.54 along c).", "Up to 11 eV, the mean ε₂, smoothed, has peaks of 6.4 at 4.4 eV, 8.7 at 5.6 eV and 8.1 at 6.9 eV.", "Spin–orbit coupling, which is left out, narrows the least direct gap by 0.62 eV, and may move the onsets by as much.", "The remaining notes are on the crystal's structure and ground state.", "Without spin–orbit coupling, a wide gap in r²SCAN of an oxide of Bi is typically within about 10% of the measured edge of absorption."]}, "run_times": {"this_property": ["HSE06 single point with band energies (10 atoms, 50 k-points, bands at 6 k-points): 22 s on 16 vCPUs (AMD EPYC).", "r²SCAN single point with independent-particle optics, 2 runs (10 atoms, 5×5×5 k-mesh): 14 s (1 k-point for the optics, 27 empty bands) and 5.1 min (41 empty bands) on 4 vCPUs (AMD EPYC).", "Together these used 27 vCPU-minutes."]}}